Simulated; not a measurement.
{"formula": "AlF3", "space_group": "P4/nmm", "property": "phonon spectrum", "method": {"name": "harmonic phonons by finite displacements in r²SCAN", "program": "The DFT code for the forces and phonopy 4.13 for the interpolation, with our own scripts for the force constants and sums", "known_error": "In our tests of r²SCAN on insulators without moments, the highest optical frequency at Γ, without any longitudinal shift, was typically 1.3% from the measured one (91 crystals) and the entropy at 298 K 1.2% (62), with nine in ten within about 6 and 4%, but one soft polar mode was 30% too low."}, "notes": ["The force constants are from frozen waves at 6 distinct wavevectors, on a superlattice that is at least 14 Å across.", "The LO–TO splitting is from Born charges and ε∞ found by perturbation theory with r²SCAN.", "The optical frequencies at Γ are without the shift of the longitudinal modes.", "The sums over the modes are given whether or not the crystal survives to each temperature, and leave out anharmonicity and thermal expansion.", "An instability between the calculated wavevectors could be missed, as could a weak one to a uniform strain.", "The Debye temperature is that of a Debye spectrum with the same mean frequency, and can lie far from the usual one, which rests on the sound waves.", "The dispersion's lines are in the reciprocal axes of the conventional cell, and run from Γ up to the wave that doubles the primitive cell. A point with * is interpolated, which is least sure for the lowest branches, and can make a real mode imaginary. At ζ = 0 the longitudinal modes have their shift for that direction. Only the lowest and the highest modes are listed, and … stands for the rest.", "The remaining notes are on the crystal's structure and ground state.", "A real form can lie above another if it is made at high pressure or temperature. DFT can also misrank two forms, as r²SCAN puts rutile above anatase, and hcp Co above bcc.", "The gap of a halide in r²SCAN is typically 25 to 35% too narrow, by our tests."], "caution": "Some of these results are doubtful; see the notes after them.", "values": {"has_imaginary_modes": null, "highest_frequency_cm-1": 822, "optical_frequencies_at_gamma_cm-1": [12, 37, 37, 63, 96, 96, 107, 107, 116, 116, 125, 128, 129, 129, 132, 137, 137, 142, 142, 142, 144, 150, 159, 164, 166, 170, 181, 185, 185, 189, 199, 200, 203, 205, 206, 207, 207, 209, 209, 213, 213, 224, 224, 226, 226, 228, 230, 230, 230, 234, 234, 241, 241, 243, 243, 247, 250, 252, 253, 258, 258, 259, 263, 263, 272, 276, 276, 279, 288, 288, 290, 290, 291, 291, 298, 300, 300, 301, 302, 302, 305, 314, 314, 316, 316, 318, 318, 327, 330, 330, 336, 344, 344, 344, 346, 351, 351, 355, 358, 366, 366, 366, 366, 369, 372, 376, 379, 379, 381, 389, 389, 397, 405, 413, 413, 414, 430, 430, 449, 463, 470, 470, 476, 476, 477, 481, 484, 487, 487, 498, 499, 499, 507, 508, 510, 510, 517, 519, 530, 530, 534, 534, 542, 552, 568, 569, 576, 576, 577, 579, 584, 584, 586, 588, 588, 589, 589, 600, 616, 623, 630, 636, 636, 642, 646, 648, 656, 657, 657, 663, 675, 680, 708, 713, 719, 719, 728, 729, 730, 730, 730, 730, 769, 769, 771, 771, 777, 789, 790], "highest_longitudinal_frequency_at_gamma_cm-1": 822, "frequencies_at_zone_boundary_cm-1": {"M": [45, 45, 82, 82, 91, 91, 97, 97, 100, 100, 110, 110, 113, 113, 117, 117, 135, 135, 136, 136, 139, 139, 151, 151, 162, 162, 170, 170, 174, 174, 179, 179, 180, 180, 185, 185, 190, 190, 201, 201, 208, 208, 215, 215, 216, 216, 220, 220, 236, 236, 238, 238, 239, 239, 242, 242, 245, 245, 252, 252, 256, 256, 260, 260, 261, 261, 272, 272, 273, 273, 283, 283, 284, 284, 285, 285, 296, 296, 307, 307, 317, 317, 317, 317, 318, 318, 325, 325, 326, 326, 331, 331, 332, 332, 340, 340, 357, 357, 360, 360, 365, 365, 369, 369, 370, 370, 372, 372, 378, 378, 388, 388, 388, 388, 401, 401, 406, 406, 419, 419, 429, 429, 437, 437, 444, 444, 470, 470, 481, 481, 489, 489, 495, 495, 501, 501, 505, 505, 511, 511, 516, 516, 526, 526, 556, 556, 564, 564, 574, 574, 575, 575, 586, 586, 604, 604, 608, 608, 618, 618, 623, 623, 642, 642, 644, 644, 646, 646, 651, 651, 668, 668, 672, 672, 676, 676, 682, 682, 717, 717, 727, 727, 737, 737, 746, 746, 765, 765, 811, 811, 812, 812], "Z": [53, 78, 78, 89, 95, 95, 97, 97, 99, 106, 106, 116, 116, 126, 134, 134, 136, 137, 137, 137, 147, 151, 153, 156, 160, 160, 162, 162, 164, 168, 172, 172, 173, 173, 179, 181, 187, 189, 195, 202, 205, 205, 214, 216, 216, 220, 221, 222, 222, 224, 230, 235, 235, 239, 243, 243, 246, 246, 255, 255, 261, 262, 262, 264, 264, 273, 273, 274, 279, 286, 286, 286, 287, 288, 288, 291, 291, 297, 299, 304, 304, 314, 314, 315, 320, 320, 322, 322, 322, 330, 330, 334, 334, 334, 341, 342, 344, 344, 356, 362, 362, 366, 366, 368, 368, 370, 374, 378, 379, 380, 380, 386, 386, 399, 406, 406, 410, 426, 429, 436, 441, 448, 449, 460, 462, 467, 475, 475, 479, 480, 480, 482, 491, 499, 499, 500, 500, 512, 512, 513, 513, 516, 518, 525, 525, 544, 546, 549, 549, 551, 554, 562, 573, 587, 587, 589, 600, 602, 602, 614, 614, 615, 625, 626, 634, 634, 637, 647, 652, 659, 659, 660, 674, 698, 704, 707, 707, 712, 726, 731, 731, 731, 731, 753, 753, 762, 764, 781, 781, 786, 805, 810], "X": [56, 56, 78, 78, 79, 79, 82, 82, 86, 86, 100, 100, 114, 114, 119, 119, 131, 131, 134, 134, 144, 144, 151, 151, 153, 153, 166, 166, 179, 179, 183, 183, 185, 185, 194, 194, 204, 204, 205, 205, 206, 206, 213, 213, 220, 220, 225, 225, 231, 231, 233, 233, 237, 237, 240, 240, 244, 244, 252, 252, 256, 256, 262, 262, 266, 266, 269, 269, 271, 271, 271, 271, 280, 280, 306, 306, 308, 308, 309, 309, 312, 312, 317, 317, 318, 318, 321, 321, 325, 325, 325, 325, 327, 327, 334, 334, 335, 335, 346, 346, 357, 357, 357, 357, 369, 369, 372, 372, 375, 375, 382, 382, 412, 412, 418, 418, 426, 426, 428, 428, 440, 440, 445, 445, 447, 447, 454, 454, 478, 478, 490, 490, 497, 497, 501, 501, 507, 507, 524, 524, 524, 524, 539, 539, 542, 542, 556, 556, 569, 569, 577, 577, 586, 586, 587, 587, 594, 594, 602, 602, 627, 627, 638, 638, 646, 646, 647, 647, 655, 655, 659, 659, 669, 669, 676, 676, 714, 714, 719, 719, 728, 728, 730, 730, 758, 758, 769, 769, 794, 794, 812, 812], "A": [68, 68, 93, 93, 115, 115, 117, 117, 118, 118, 126, 126, 131, 131, 133, 133, 138, 138, 139, 139, 141, 141, 143, 143, 155, 155, 158, 158, 158, 158, 168, 168, 186, 186, 187, 187, 187, 187, 190, 190, 209, 209, 214, 214, 214, 214, 217, 217, 226, 226, 229, 229, 236, 236, 245, 245, 247, 247, 252, 252, 259, 259, 260, 260, 266, 266, 272, 272, 275, 275, 278, 278, 289, 289, 294, 294, 308, 308, 309, 309, 312, 312, 322, 322, 323, 323, 328, 328, 329, 329, 340, 340, 343, 343, 344, 344, 353, 353, 361, 361, 370, 370, 371, 371, 376, 376, 383, 383, 390, 390, 390, 390, 398, 398, 398, 398, 410, 410, 416, 416, 419, 419, 430, 430, 431, 431, 443, 443, 480, 480, 481, 481, 486, 486, 490, 490, 502, 502, 503, 503, 506, 506, 522, 522, 536, 536, 559, 559, 579, 579, 583, 583, 583, 583, 601, 601, 606, 606, 612, 612, 631, 631, 636, 636, 646, 646, 650, 650, 655, 655, 667, 667, 675, 675, 685, 685, 688, 688, 716, 716, 720, 720, 736, 736, 754, 754, 784, 784, 789, 789, 815, 815], "R": [73, 73, 91, 91, 104, 104, 114, 114, 114, 114, 119, 119, 119, 119, 124, 124, 132, 132, 138, 138, 143, 143, 152, 152, 157, 157, 163, 163, 165, 165, 174, 174, 181, 181, 186, 186, 190, 190, 203, 203, 205, 205, 207, 207, 213, 213, 221, 221, 229, 229, 230, 230, 234, 234, 243, 243, 245, 245, 251, 251, 258, 258, 260, 260, 270, 270, 272, 272, 278, 278, 279, 279, 287, 287, 305, 305, 311, 311, 312, 312, 315, 315, 322, 322, 324, 324, 324, 324, 326, 326, 328, 328, 332, 332, 336, 336, 341, 341, 348, 348, 353, 353, 367, 367, 370, 370, 370, 370, 380, 380, 395, 395, 411, 411, 412, 412, 421, 421, 428, 428, 438, 438, 438, 438, 452, 452, 459, 459, 465, 465, 477, 477, 495, 495, 498, 498, 498, 498, 509, 509, 515, 515, 526, 526, 540, 540, 541, 541, 567, 567, 575, 575, 578, 578, 592, 592, 601, 601, 617, 617, 620, 620, 639, 639, 642, 642, 643, 643, 656, 656, 656, 656, 676, 676, 696, 696, 711, 711, 713, 713, 730, 730, 741, 741, 760, 760, 766, 766, 788, 788, 815, 815]}, "dispersion_cm-1": {"(ζ, 0, 0)": {"ζ = 0": [0, 0, 0, 12, 37, 37, 63, 96, 96, 107, 107, 117, 117, 125, 128, 129, 129, 132, 137, 137, 142, "…", 771, 771, 777, 789, 790, 822], "ζ = 1/4*": [39, 40, 41, 45, 59, 70, 70, 96, 96, 97, 110, 111, 112, 113, 116, "…", 770, 787, 794, 799, 819], "ζ = 1/2": [56, 56, 78, 78, 79, 79, 83, 83, 86, 86, 100, 100, 114, 114, 119, 119, 131, 131, 134, 134, 144, 144, 151, 151, 153, 153, 166, 166, 179, 179, "…", 730, 730, 758, 758, 769, 769, 794, 794, 812, 812]}, "(ζ, ζ, 0)": {"ζ = 0": [0, 0, 0, 12, 37, 37, 63, 96, 96, 107, 107, 117, 117, 125, 128, 129, 129, 132, 137, 137, 142, "…", 771, 771, 777, 789, 790, 822], "ζ = 1/4*": [47, 49, 55, 60, 71, 75, 91, 92, 95, 102, 108, 111, 113, 114, 115, "…", 767, 799, 800, 802, 819], "ζ = 1/2": [45, 45, 82, 82, 91, 91, 97, 97, 100, 100, 110, 110, 113, 113, 117, 117, 135, 135, 136, 136, 139, 139, 151, 151, 162, 162, 170, 170, 174, 174, "…", 737, 737, 746, 746, 765, 765, 811, 811, 812, 812]}, "(0, 0, ζ)": {"ζ = 0": [0, 0, 0, 12, 37, 37, 63, 96, 96, 107, 107, 117, 117, 125, 128, 129, 129, 132, 137, 137, 142, 142, 142, 144, "…", 771, 771, 777, 785, 789, 812], "ζ = 1/4*": [33, 48, 48, 60, 60, 76, 96, 103, 103, 111, 111, 117, 123, 123, 124, 129, 129, 135, 137, 137, 139, 147, 147, "…", 770, 781, 781, 788, 797, 810], "ζ = 1/2": [53, 78, 78, 89, 95, 95, 97, 97, 99, 106, 106, 116, 116, 126, 134, 134, 136, 137, 137, 137, 147, 151, "…", 764, 781, 781, 786, 805, 810]}}, "density_of_states": {"bin_width_cm-1": 50, "percent_of_modes": [0, 3, 8, 9, 10, 9, 12, 7, 6, 6, 6, 6, 6, 4, 4, 3, 1]}, "mean_frequency_cm-1": 383, "mean_frequency_by_element_cm-1": {"Al": 465, "F": 355}, "debye_temperature_of_the_mean_frequency_K": 734, "widest_gap_cm-1": 0, "zero_point_energy_meV_per_atom": 71.2, "vibrational_free_energy_meV_per_atom": {"50 K": 71, "100 K": 70, "200 K": 63, "298 K": 48, "600 K": -31, "1000 K": -191}, "vibrational_entropy_J_per_K_mol_atoms": {"50 K": 0.8, "100 K": 3.6, "200 K": 10.8, "298 K": 17.4, "600 K": 32.1, "1000 K": 44.2}, "isochoric_heat_capacity_J_per_K_mol_atoms": {"50 K": 2.0, "100 K": 6.7, "200 K": 14.3, "298 K": 18.5, "600 K": 22.9, "1000 K": 24.2}, "isochoric_specific_heat_at_298_K_J_per_g_K": 0.882, "mean_on_site_force_constant_N_per_m": {"Al": 397, "F": 183}, "rms_displacement_along_one_axis_at_298_K_Å": null, "rms_displacement_along_one_axis_at_0_K_Å": null, "rms_displacement_by_axis_at_298_K_Å": null}, "measured": ["Measured on AlF3 (R-3c): heat capacity 75.1 J/(mol K) (298 K).", "Measured on AlF3 (R-3c): heat capacity 75.08 J/(mol K) (298.15 K, evaluated compilation).", "Measured on AlF3 (R-3c): heat capacity 17.96 cal/(mol K) (298 K).", "Measured on AlF3 (hexagonal, R-3c): standard entropy 66.4 J/(mol K) (298 K)."], "structure": {"origin_choice": 2, "cell": {"a": 10.2, "c": 7.188}, "sites": [["Al", "2c", 0.25, 0.25, 0.0907], ["Al", "2c", 0.25, 0.25, 0.5876], ["Al", "4d", 0, 0, 0], ["Al", "8i", 0.25, 0.5864, 0.6715], ["F", "2c", 0.25, 0.25, 0.3378], ["F", "2c", 0.25, 0.25, 0.8412], ["F", "4f", 0.75, 0.25, 0.2448], ["F", "8h", 0.1267, 0.8733, 0.5], ["F", "8i", 0.25, 0.0764, 0.5887], ["F", "8j", 0.1212, 0.1212, 0.0909], ["F", "16k", 0.0516, 0.6225, 0.1629]], "relaxed_in": "r²SCAN", "starting_structure": "a measured one from the Crystallography Open Database"}, "ground_state": {"method": "r²SCAN", "program": "dft", "energy_above_hull_meV_per_atom": 23, "magnetic_order": "none"}, "notes_on_the_results": {"notes": ["The mode of 12 cm⁻¹ at Γ is within the calculation's noise of zero, and so might be imaginary.", "The zone's boundary is listed only where a wave doubles the cell. The softest mode there has 95% of its kinetic energy on F. F moves furthest.", "The spectrum has no gap wider than 6 cm⁻¹.", "A mode at Γ or on the zone's boundary is too soft, beside the calculation's noise, to be sure of its frequency or that it's real, so the displacements are unsettled and may be far off, and the sums at 50 to 200 K are less sure than the rest.", "The remaining notes are on the crystal's structure and ground state.", "The crystal lies 23 meV per atom above another structure of this formula, a measured one (COD 1000467) in space group R-3c."]}, "run_times": {"this_property": ["r²SCAN single point (64 atoms, 16 k-points): 59 s on 4 vCPUs (AMD EPYC).", "r²SCAN single point, 135 runs: from 16 s (64 atoms, 16 k-points) to 46 s (128 atoms, 8 k-points) on 16 vCPUs (AMD EPYC), summing to 74 min.", "r²SCAN DFPT permittivity and Born charges with their ground state (64 atoms, 16 k-points, further k-points of its own for the field's response): 49 s on 4 vCPUs (AMD EPYC 9R45).", "phonopy, phonon spectrum and thermal properties from given force constants (64 atoms): 26 s on 4 vCPUs (Intel Xeon).", "phonopy, phonon density of states from given force constants (64 atoms): 4 s on 4 vCPUs (Intel Xeon).", "phonopy, phonon dispersion from given force constants (64 atoms): 5 s on 4 vCPUs (Intel Xeon).", "Together these used 20 vCPU-hours."]}}